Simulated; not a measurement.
{"formula": "Ce(CN2)Cl", "space_group": "P2_1/m", "property": "magnetic ground state among collinear orders", "method": {"name": "r²SCAN", "program": "dft", "known_error": "On compounds of Ce, Yb and the actinides in our tests, it told rightly whether a magnet has a net moment or is an antiferromagnet in 29 of 41, and gave moments to 30 of 43 that have no magnetic order. Its competing phases and elements may have used any of our builds. Put on one zero, their energies agreed within 0.13 meV per atom in nine of ten, but about one magnetic run in fifty ended in another state."}, "notes": ["The moments are spins alone, and a site's is that within a sphere whose radius is about 0.4 of its atom's shortest bond.", "r²SCAN leaves the 4f electron of trivalent Ce at the Fermi level, which can make an insulator a metal. A partly filled 4f shell has several states in r²SCAN, and a calculation can end in one that is up to 0.1 eV per atom above the lowest.", "The moment on Ce is the spin alone, without the orbital moment, which opposes the spin and is usually larger."], "caution": "Some of these results are doubtful; see the notes after them.", "structure": {"cell": {"a": 5.326, "b": 3.968, "c": 7.545, "beta": 100.2}, "sites": [["Ce", "2e", 0.174, 0.25, 0.236], ["C", "2e", 0.348, 0.25, 0.8584], ["N", "2e", 0.1233, 0.25, 0.8813], ["N", "2e", 0.5691, 0.25, 0.84], ["Cl", "2e", 0.7451, 0.25, 0.4582]], "relaxed_in": "r²SCAN", "starting_structure": "a calculated one, made by putting other elements into a structure from the Materials Project or the Crystallography Open Database and relaxing it with the learned potential PET-OMat"}, "values": {"magnetic_order": "antiferromagnetic", "kind_of_order_is_decided_in_this_method": true, "net_moment_μB_per_formula_unit": 0.0, "site_moments_μB": {"Ce": [0.96, -0.96]}, "list_of_orders": [{"order": "the ground state's order (spins opposed in all of the Ce–Ce pairs at 3.98 Å, half at 4.19 Å, half at 5.08 Å and none at 5.32 Å)", "energy_meV_per_magnetic_atom": -162}, {"order": "spins opposed in all of the Ce–Ce pairs at 3.98 Å, half at 4.19 Å, half at 5.08 Å and all at 5.32 Å", "energy_meV_per_magnetic_atom": -161}, {"order": "spins opposed in none of the Ce–Ce pairs at 3.98 Å, all at 4.19 Å, all at 5.08 Å and all at 5.32 Å", "energy_meV_per_magnetic_atom": -144}, {"order": "spins opposed in none of the Ce–Ce pairs at 3.98 Å, all at 4.19 Å, all at 5.08 Å and none at 5.32 Å", "energy_meV_per_magnetic_atom": -79}, {"order": "parallel spins", "energy_meV_per_magnetic_atom": 0}]}, "ground_state": {"method": "r²SCAN", "program": "dft", "energy_above_hull_meV_per_atom": 0}, "notes_on_the_results": {"notes": ["By their coarse meshes of k-points, the list's energies can be several meV off.", "Spins are opposed in all of the Ce–Ce pairs at 3.97 Å and in half at 4.21 Å. The spins form (010) layers 2.0 Å apart, two up and two down.", "This is the lowest state found from 11 collinear starts. The list's distances and energies, per Ce, are from rougher runs with fewer k-points, on the structure relaxed from parallel spins. With the two compared states relaxed and with the full k-points, this state lies 4.0 meV per Ce below parallel spins. The list leaves out further states, from +0.2 up.", "The list's differences are far larger than the final runs', so its states probably have other fillings of the orbitals, and those differences aren't couplings of the spins.", "Beside the open 4f shell of trivalent Ce, the gap in r²SCAN usually opens at the 4f levels, and one of this size was typically a third of HSE06's in our tests."]}}